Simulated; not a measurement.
{"formula": "LiLu(CO3)2", "space_group": "R-3", "property": "refractive index and optical absorption", "method": {"name": "r²SCAN by independent particles, moved to HSE06's gap, without excitons, local fields, phonons or spin–orbit coupling", "program": "dft", "known_error": "In our tests on 54 crystals with direct gaps over 1.2 eV, it missed the refractive index measured below the gap by 3% on average, while Abbe numbers were about a quarter too high, and absorption near the edge was often only half the measured."}, "notes": ["Local fields, which are strong in a molecule or a molecular ion, would lower the index most along its bonds, and can halve the birefringence, though they hardly changed a carbonate's.", "r²SCAN puts lutetium's filled 4f level too high, so it may form the valence top here or mix into it, where a real crystal's doesn't.", "The onsets share the error of HSE06's gap. In our tests on 19 crystals other than halides to which it gave over 6 eV, HSE06 missed the measured gap, mostly an edge of absorption, by 0.65 eV on average, and was usually too narrow.", "Coordinates of k are in the reciprocal axes of the conventional cell.", "The remaining notes are on the crystal's structure and ground state.", "The gap in r²SCAN is typically 20 to 30% too narrow, by our tests."], "caution": "The crystal's structure or ground state is in some doubt; see the notes after the results.", "values": {"refractive_index_at_long_wavelengths": 1.7, "electronic_permittivity": 2.88, "refractive_index_at_589_nm": 1.71, "refractive_index_at_589_nm_by_polarisation": {"across c": 1.77, "along c": 1.58}, "birefringence_at_long_wavelengths": 0.182, "birefringence_at_589_nm": 0.19, "abbe_number": 65, "onset_of_direct_absorption_at_1_per_μm_eV": 7.12, "onset_above_band_gap_eV": 0.54, "onset_of_direct_absorption_at_10_per_μm_eV": 7.66, "direct_absorption_at_589_nm_per_μm": 0, "efficiency_of_an_ideal_solar_cell_0.5_μm_thick_by_direct_absorption_percent": 0.0}, "structure": {"cell": {"a": 4.797, "c": 15.614}, "sites": [["Li", "3a", 0, 0, 0], ["Lu", "3b", 0, 0, 0.5], ["C", "6c", 0, 0, 0.2515], ["O", "18f", -0.0081, 0.2638, 0.2508]], "relaxed_in": "r²SCAN", "starting_structure": "a calculated one, made by putting other elements into a structure from the Materials Project or the Crystallography Open Database and relaxing it with the learned potential PET-OMat"}, "ground_state": {"method": "r²SCAN", "program": "dft", "energy_above_hull_meV_per_atom": 0, "magnetic_order": "none"}, "notes_on_the_results": {"notes": ["Every transition is moved up by 1.43 eV, which makes the least direct gap 7.10 eV, as in HSE06. The band gap in HSE06 is 6.57 eV, and without phonons nothing is absorbed between the two.", "The transition across r²SCAN's least direct gap, at the zone-boundary point k = (0, 0.5, 1), is weak: its Kane energy 2|p|²/m is 0.19 eV, as a mean over polarisations (0.25 across c and 0.06 along c). The first transition at that point whose mean Kane energy is 1 eV or more lies 1.13 eV higher.", "Some polarisation reaches 1 per μm at 7.11 eV, and at 7.49 eV all of them do, a spread of 0.38 eV. By axis, it is first reached at 7.11 eV across c and 7.49 eV along c.", "Up to 14 eV, the mean ε₂, smoothed by 0.1 eV, has peaks of 4.6 at 8.9 eV, 3.4 at 10.2 eV and 2.5 at 12.7 eV.", "The remaining notes are on the crystal's structure and ground state.", "Learned potentials relaxed some other structures of this formula and put them higher, and DFT didn't calculate them, so one may still be lower."]}, "run_times": {"this_property": ["HSE06 single point with band energies (10 atoms, 4×4×4 k-mesh, bands at 2 k-points): 6 s on 16 vCPUs (AMD EPYC).", "r²SCAN single point with independent-particle optics (10 atoms, 196 k-points, 69 bands, k·p interpolation between the k-points): 23 s on 4 vCPUs (AMD EPYC).", "r²SCAN single point with independent-particle optics (10 atoms, 196 k-points, 1 k-point for the optics, 24 empty bands): 9 s on 4 vCPUs (AMD EPYC).", "Together these used 3.7 vCPU-minutes."]}}